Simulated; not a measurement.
{"formula": "La8ScMg2", "space_group": "C2/m", "property": "a calculation that gave no result", "of": {"calculation": "a calculation of field gradients", "settings": {"element": "Sc", "spin_orbit": false}}, "method": {"name": "a calculation of field gradients, for the crystal as relaxed in r²SCAN", "program": "dft"}, "caution": "The crystal's structure or ground state is in some doubt; see the notes after the results.", "structure": {"cell": {"a": 18.36, "b": 5.141, "c": 8.265, "beta": 107.28}, "sites": [["La", "4i", 0.093, 0, 0.4536], ["La", "4i", 0.1838, 0, 0.9309], ["La", "4i", 0.3677, 0, 0.8118], ["La", "4i", 0.4463, 0, 0.2576], ["Sc", "2a", 0, 0, 0], ["Mg", "4i", 0.2715, 0, 0.3702]], "relaxed_in": "r²SCAN", "starting_structure": "a calculated one from the Alexandria database"}, "ground_state": {"method": "r²SCAN", "program": "dft", "energy_above_hull_meV_per_atom": 62, "magnetic_order": "ferromagnetic", "kind_of_order_is_decided_in_this_method": false}, "notes_on_the_results": {"notes": ["The electrons settled in another state when they were calculated again.", "The remaining notes are on the crystal's structure and ground state.", "The magnetic order is undecided, since a rougher run with opposed spins, which are slight within the atomic spheres, ended near or below parallel spins and wasn't followed up. DFT often gives a metal weak moments that the real one lacks, so this one's may not be real."]}, "run_times": {"this_calculation": ["r²SCAN single point with electric field gradients, 2 runs (11 atoms, 540 k-points, spin-polarised): 4.7 to 7.2 min each on 16 vCPUs (Intel Xeon)."]}}